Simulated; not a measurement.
{"formula": "Sc6Rh2Pd", "space_group": "Fmmm", "property": "Bader charges", "method": {"name": "r²SCAN, with Bader's analysis of the density", "program": "our DFT code", "known_error": "In our tests on over 100 crystals, our DFT code's and VASP's mean charges of an element differed by 0.01 e in the median, and by about 0.3 e at most, in perchlorates, where our DFT code's match a calculation with all the electrons."}, "notes": ["Sites are numbered by element in the order of the structure's list, and are given only where an element's atoms differ by 0.05 e or more.", "A Bader charge is not an oxidation state: in a salt it's usually smaller, and in an alloy it also counts how the atoms share the space.", "Our own script averages the atoms' charges, and gives any maximum of the density on a bond between two like atoms of a non-metal or metalloid to those atoms.", "Electrons between the atoms, as in an electride, count as an atom's unless the density has a maximum there.", "The remaining notes are on the crystal's structure and ground state.", "r²SCAN can give a metal moments that are too large, or that the real one lacks, and can choose the wrong order."], "structure": {"cell": {"a": 4.659, "b": 10.826, "c": 13.971}, "sites": [["Sc", "8h", 0, 0.3545, 0], ["Sc", "16m", 0, 0.1442, 0.1691], ["Rh", "8i", 0, 0, 0.3341], ["Pd", "4a", 0, 0, 0]], "relaxed_in": "r²SCAN", "starting_structure": "a calculated one from the Alexandria database"}, "values": {"mean_charges_e": {"Sc": 1.13, "Rh": -2.25, "Pd": -1.98}, "charges_of_unlike_sites_e": {"Sc1": 1.06, "Sc2": 1.17}, "mean_basin_volumes_Å3": {"Sc": 14.6, "Rh": 29.2, "Pd": 27.9}, "electrons_outside_the_atoms_per_formula_unit": 0.3}, "ground_state": {"method": "r²SCAN", "program": "our DFT code", "energy_above_hull_meV_per_atom": 72, "magnetic_order": "ferromagnetic"}, "notes_on_the_results": {"notes": ["The density has maxima away from the nuclei, whose 0.30 electrons per formula unit belong to no atom."]}, "run_times": {"this_property": ["Our DFT code, r²SCAN single point with Bader charges (9 atoms, 648 k-points, spin-polarised): 33 s on 16 vCPUs (AMD EPYC)."]}}